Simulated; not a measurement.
{"formula": "Mn2Sc2O7", "space_group": "Fd-3m", "property": "barrier to an ion's migration", "of": {"ion": "Sc", "charge": 3, "mechanism": "interstitial", "path": "the easiest"}, "method": {"name": "HSE06 in a supercell, on paths from nudged elastic bands in the learned potential PET-OMat", "program": "The DFT code, with UPET 0.3.1 and ASE 3.30 for the paths", "known_error": "In our tests on 21 barriers of charged defects in insulators, nearly all of them vacancies, HSE06 missed the measured one by 0.16 eV on average and was too low in 17, where r²SCAN missed by 0.13 eV; none of those had a charge of over 2, for which supercells err more; none of those tests was on a magnet."}, "notes": ["The barrier is the least energy, above the lowest form of one isolated interstitial, at which the hops that were found join into an endless path. The energy to make the interstitial, its binding to other defects, and zero-point motion are left out.", "The potential's own figures, the hops' lengths and the size corrections come from structures that the learned potential PET-OMat relaxed and DFT didn't. The potential was trained on PBE, and has no notion of charge.", "Each energy has its own size correction, for the strain between the defect and its periodic copies, which the potential finds in a cell of 176 atoms. By a sum over point charges, the charge's interaction with its copies makes the barrier too high by about 2.5 eV divided by the static permittivity, which wasn't calculated.", "HSE06 samples the supercell's whole zone with one special k-point.", "The search follows a limited number of forms and hops, and can miss a lower path.", "Fixed settings of the search for hops, unless a run says otherwise: BFGS relaxes the defect's forms to 0.015 eV/Å or for 150 steps, whichever comes first. Each hop is first relaxed halfway along, in up to 5 of the roomiest ways past the atoms in between. Only hops that may bear on a barrier, and a few more, get a band, by one of those ways. Another way gets one only if its middle lies below that band's top, so a lower way can be missed. A band starts with 5 to 9 images between its ends, and has springs of 1 eV/Å² and the improved tangent. FIRE moves it to 0.3 eV/Å or for 25 steps, and then, with its top image climbing and looser limits for the others, to 0.04 eV/Å or for 80 steps. A band that passes a resting place is split there. A top image that hasn't settled is then moved on its own, by BFGS. A hop is given up if its ends relax to other places, if over 0.12 eV/Å is left on its top image, or if an atom jumps over 2.2 Å between images. In a larger cell BFGS relaxes each form and saddle to 0.01 eV/Å or for 110 steps, with a saddle kept from moving along its unstable mode, or along its band if none is found. It counts as lost there if its fastest atom's distance to one of its 4 nearest neighbours changes by over 0.3 Å. Any band still running 120 minutes into the search is stopped, and so is any relaxation at 180 minutes.", "Fixed settings of the denser bands in PET-OMat: up to 12 hops that still have no saddle, and may decide the easiest path or the barrier that was asked for, get such bands from two starts, and keep the lower. Those have 7 to 35 images between their ends, whatever number the run has set, and springs of 5 eV/Å². FIRE moves them whole for up to 250 steps, and only then do their top images climb, by BFGS. They are given up 220 minutes into the search, and in this potential the search's other two limits on time are 180 minutes longer than usual.", "Fixed settings of DFT's correction of a hop: it takes up to 10 quasi-Newton steps, which start from the potential's force constants and move no atom over 0.2 Å. They end once the next is predicted to change the energy by under 0.02 eV, or 0.06 after the last that is allowed, and that change is added. A saddle whose first forces reach 0.15 eV/Å (rms) is also tested by a step off it, if any step is left. HSE06 takes its own such steps after the semilocal functional's, from that one's geometry and force constants wherever it has settled the cell.", "The remaining notes are on the crystal's structure and ground state.", "In our tests on oxides, the gap in r²SCAN with a U missed measured ones by 0.5 eV on average, and was about as often too wide as too narrow.", "r²SCAN+U can choose the wrong magnetic order, or give one to a crystal that really has none."], "caution": "Some of these results are doubtful; see the notes after them.", "structure": {"origin_choice": 2, "cell": {"a": 9.59}, "sites": [["Mn", "16c", 0, 0, 0], ["Sc", "16d", 0.5, 0.5, 0.5], ["O", "8b", 0.375, 0.375, 0.375], ["O", "48f", 0.3351, 0.125, 0.125]], "relaxed_in": "r²SCAN+U (U = 1.7 eV on Mn)", "starting_structure": "a calculated one from the Materials Project"}, "values": {"barrier_eV": 1.34, "path_crosses_the_crystal": "in the (111) plane", "hops_calculated_in_DFT": [{"between": "two like interstitial sites", "atoms_move_by_Å": [2.35, 2.35], "saddle_above_the_lowest_form_eV": 1.34}], "neighbours_of_the_ion_that_moves_farthest": {"at_the_limiting_saddle": "6 O at 1.99 to 2.23 Å and 3 Mn at 2.63 to 3.06 Å", "nearest_other_atom_there": "O at 2.86 Å", "nearest_O_there_had_they_not_moved": "1.60 to 2.35 Å"}, "size_correction_in_the_barrier_eV": -0.33, "by_the_learned_potential_alone": {"barrier_eV": 1.59, "energies_along_the_limiting_hop_without_size_correction_eV": [0.01, 0.28, 1.59, 1.92, 1.61, 0.34, 0.02], "limiting_hop_bows_by_Å": 0.0}}, "ground_state": {"method": "r²SCAN+U", "program": "dft", "energy_above_hull_meV_per_atom": 0, "magnetic_order": "ferromagnetic"}, "notes_on_the_results": {"notes": ["The supercell has 88 atoms and repeats every 9.6 Å, with the crystal's lattice held. The interstitial is made by adding Sc³⁺, against a uniform background charge, so no polaron goes with it. A real interstitial may take a lower charge than that. The lattice is r²SCAN+U's, and HSE06's own could give another barrier. The potential has no notion of charge, so its own energies may be those of another charge.", "As the potential relaxes it, without DFT, the interstitial is at (0.00, 0.25, 0.00), with 7 O at 2.07 to 2.12 Å, 3 Mn at 2.63 Å and 3 Sc at 2.78 Å.", "For comparison, r²SCAN+U by the DFT code puts the limiting saddle 1.50 eV above the same form of the interstitial, with the same correction for the cell's size, where HSE06 has 1.34.", "The supercell's net moment is 48.0 μB with the interstitial at rest, and 48.0 at the saddle. Each was started from one pattern of spins, and other states of the spins or orbitals, which weren't searched, could shift the barrier.", "On the interstitial as r²SCAN+U had relaxed it, HSE06 found forces of 0.15 eV/Å (rms), and took 1 step, which moved atoms by up to 0.04 Å. On the saddle as r²SCAN+U had relaxed it, HSE06 found forces of 0.15 eV/Å (rms), and took 1 step, which moved atoms by up to 0.03 Å.", "Of 9 candidate hops, the potential has a finished band for 5. The search dropped 1 of the 9 beforehand, for lying over about 5 eV halfway or for sliding to another resting place. With no correction for the cell's size, it has the limiting hop's top at 1.92 eV. The lowest hops that this calculation left to the potential are one of 3.39 Å along ⟨110⟩, with its top at 2.35 eV; one in which 2 atoms move together, by 4.18 and 2.35 Å, at 3.18 eV by a path that bows 2.2 Å; one in which 2 atoms move together, by 2.35 and 2.35 Å, at 3.18 eV. Those with no finished band include one in which 2 atoms move, by 2.35 and 2.35 Å, whose roughly relaxed middle lies at 1.96 eV.", "To the potential this lattice is squeezed, with a mean pressure of 7.6 GPa, which can shift its own values. PET-OMat learned the oxides and fluorides of Mn with a Hubbard U. PET-OMat takes no spins as input, and learned mostly from parallel ones.", "In the supercell the potential has 1.92 eV for the saddle that limits its own easiest path, and on the same structures, with no atom moved, a second potential, MACE-MPA-0, has 1.99 eV."]}, "run_times": {"this_property": ["PBEsol+U single point (22 atoms, 16 k-points, spin-polarised): 9 s on 4 vCPUs (AMD EPYC).", "HSE06 single point, 6 runs (spin-polarised): from 16 s (22 atoms, 16 k-points) to 2.0 min (89 atoms, 1 k-point, charged cell) on 16 vCPUs (AMD EPYC), summing to 8.3 min.", "r²SCAN+U single point, 5 runs (spin-polarised): from 11 s (22 atoms, 16 k-points) to 51 s (89 atoms, 1 k-point, charged cell) on 4 vCPUs, summing to 3.5 min.", "The learned potential PET-OMat, relaxations and nudged elastic bands for an interstitial's hops, then single points of the smaller cell in MACE-MPA-0 (89 atoms, at least 5 paths, minima and saddles relaxed again with 177 atoms): 94 min on 16 vCPUs (AMD EPYC).", "The learned potential PET-OMat, finite-difference Hessian to precondition DFT's steps, 2 runs (89 atoms): 88 to 93 s each on 4 vCPUs (AMD EPYC).", "Together these used 28 vCPU-hours."]}}